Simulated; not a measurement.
{"formula": "Ga3AlO6", "space_group": "P-1", "property": "point defect", "of": {"defect": "Mg on Al's site"}, "method": {"name": "DD-RSH-CAM supercell at one k-point, with the atoms held where r²SCAN left them after a search in PBEsol, and corrected for its size", "program": "VASP 6.6.1, with our DFT code for the band gap and the permittivities, and pydefect 0.10.1 for the correction", "known_error": "Four deep acceptors' levels were 0.4 to 1.2 eV deeper than measured."}, "notes": ["Charges from +1 to −1 were calculated, in a supercell of 100 atoms whose images lie 10.4 Å apart. There, at one mean-value k-point, away from Γ, VASP relaxed seven defect structures with PBEsol, and then, with r²SCAN, the best at each charge that the defect held. A relaxation stops, often at its first step in the second functional, once it is predicted to gain under 4 meV more in the first or 8 meV in the second, and that gain is counted. One that runs out of steps may have up to 50 meV left. The size correction (after Kumagai and Oba) uses a static permittivity of 9.2 to 11.9 by axis.", "VASP then ran DD-RSH-CAM on four of the defect's structures and on the perfect cell, with the atoms held. Those are the states that were stable in r²SCAN or might become so, and the hybrid hasn't tested any other charge. The valence-band top is the perfect cell's highest level, moved by r²SCAN's step from its k-point to the true top, and the gap of 6.3 eV is DD-RSH-CAM's by our DFT code. DD-RSH-CAM's share of exact exchange falls from 100% at short range to 28% at long range, which is the inverse of the crystal's electronic permittivity, and is half way between at 0.3 Å.", "This Mg has no valence electron left to give once the defect's charge is −1, so at +1 the further holes are on the host's atoms, some of which may have formed a new bond. Only the nearest neighbours are listed, so longer bonds may be left out.", "The remaining notes are on the crystal's structure and ground state.", "The gap in r²SCAN is typically 20 to 30% too narrow, by our tests."], "caution": "Some of these results are doubtful; see the notes after them.", "structure": {"cell": {"a": 6.001, "b": 6.244, "c": 6.498, "alpha": 71.31, "beta": 62.51, "gamma": 76.06}, "sites": [["Ga", "2i", 0.0764, 0.3186, 0.1892], ["Ga", "2i", 0.1054, 0.1787, 0.7049], ["Ga", "2i", 0.401, 0.8149, 0.2957], ["Al", "2i", 0.4206, 0.6808, 0.8207], ["O", "2i", 0.0618, 0.6551, 0.0613], ["O", "2i", 0.1294, 0.9929, 0.248], ["O", "2i", 0.2335, 0.3286, 0.3884], ["O", "2i", 0.2851, 0.6709, 0.6145], ["O", "2i", 0.3706, 0.998, 0.7633], ["O", "2i", 0.4497, 0.352, 0.9365]], "relaxed_in": "r²SCAN", "starting_structure": "an ordered model of a disordered alloy, made by putting other elements into a structure from the Materials Project or the Crystallography Open Database and relaxing it with the learned potential PET-OMat"}, "values": {"host_band_gap_eV": 6.29, "stable_charges": [1, 0, -1], "further_charges_may_be_stable": true, "transition_levels": [{"charges": "+1/0", "above_valence_band_eV": 0.55, "below_conduction_band_eV": 5.74}, {"charges": "0/-1", "above_valence_band_eV": 1.98, "below_conduction_band_eV": 4.31}]}, "ground_state": {"method": "r²SCAN", "program": "our DFT code", "energy_above_hull_meV_per_atom": 3, "magnetic_order": "none"}, "notes_on_the_results": {"notes": ["As the Fermi level rises through the gap, the defect's charge goes from +1 to 0, then −1. (+1/0) lies 0.55 eV above the valence-band top and 5.74 eV below the conduction-band bottom. (0/−1) lies 1.98 eV above the valence-band top and 4.31 eV below the conduction-band bottom.", "Counting from the valence-band top, the study from r²SCAN's energies, in HSE06's gap of 4.6 eV, has (0/−1) at 1.29 eV. That puts (0/−1) 3.35 eV below HSE06's conduction-band bottom. That study's energy at a charge of 0 isn't plain r²SCAN's, whose self-interaction tends to spread a carrier. The trapped hole's energy is taken from its orbital, as calculated in the same structure without that carrier.", "At a charge of −1, it has 6 O at 1.97 to 2.13 Å, where Al had 6 O at 1.87 to 2.00 Å. At a charge of 0, with one unpaired electron and 74% of the atoms' spin on one O, it has 6 O at 2.00 to 2.11 Å, where Al had 6 O at 1.87 to 2.00 Å. At a charge of +1, it has 6 O at 1.94 to 2.11 Å, where Al had 6 O at 1.87 to 2.00 Å, and lies 0.3 Å off the site, and one O atom has moved 0.8 Å off its site.", "At a charge of +1, DD-RSH-CAM leaves a force of 1.4 eV/Å, net of any in the perfect cell, on an atom, so that state might gain up to some tenths of an eV by relaxing. With self-interaction taken out, the study in r²SCAN traps a hole 1.29 eV from the valence-band top, at a charge of 0. Methods can differ by half an eV or more on such a carrier, even on one structure.", "No starting structure put a second hole into the first one's distortion, so a state with two may lie lower than any here, which would deepen its level or add one.", "In the study in r²SCAN, the last hole at a charge of +1 is bound hardly more deeply, if at all, than one that traps itself in the perfect crystal, which gains 0.68 eV with its self-interaction avoided. So it may belong or pass to the host, and that charge may not be stable. In our tests on nine oxides of Zn, Cd or main-group metals, DD-RSH-CAM's gap was always wider than the measured one, by 0.7 eV on average. So this gap may be too wide, and levels may lie nearer one edge or both than is given."]}, "run_times": {"this_property": ["Our DFT code, r²SCAN DFPT permittivity and Born charges with their ground state (20 atoms, 48 k-points, further k-points of its own for the field's response): 1.7 min on 4 vCPUs (Intel Xeon Platinum 8259CL).", "Our DFT code, RPA@r²SCAN dielectric matrix at one q-point with its ground state (20 atoms, 4 k-points, 848 empty bands, 150 eV screening cutoff): 17 s on 16 vCPUs (AMD EPYC).", "Our DFT code, DD-RSH-CAM single point (20 atoms, 3×3×3 k-mesh): 37 s on 16 vCPUs (AMD EPYC).", "Our DFT code, DD-RSH-CAM's screened stand-in single point with band energies (20 atoms, 3×3×3 k-mesh, bands at 2 k-points): 54 s on 16 vCPUs (AMD EPYC).", "Our DFT code, r²SCAN single point (20 atoms, 48 k-points): 13 s on 4 vCPUs (AMD EPYC).", "Our DFT code, HSE06 single point with band energies (20 atoms, 3×3×3 k-mesh, bands at 2 k-points): 47 s on 16 vCPUs (AMD EPYC).", "Our DFT code, r²SCAN single point with band energies (20 atoms, 100 k-points, bands at 4 k-points): 10 s on 16 vCPUs (AMD EPYC).", "Our DFT code, r²SCAN DFPT Γ-point phonons, permittivity and Born charges with their ground state (20 atoms, 48 k-points, further k-points of its own for the field's response): 53 s on 16 vCPUs (AMD EPYC).", "pydefect, finite-size charge corrections, 17 runs: 2 to 4 s each on 4 vCPUs, summing to 54 s.", "Its runs, timed or not, include those on the perfect crystal, and the semilocal search for the defect's structures."]}}